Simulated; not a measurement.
{"formula": "Cr2Al", "space_group": "I4/mmm", "property": "altermagnetism and spin splitting", "method": {"name": "r²SCAN", "program": "dft", "known_error": "Its classing of a given order agreed with a second analysis for all 137 antiferromagnets in our tests, so it is as sure as the calculated order and structure."}, "notes": ["In the calculated order, spins are opposed in all of the Cr–Cr pairs at 2.51 Å and in none at 3.01 Å. The real crystal's pattern can be another.", "The remaining notes are on the crystal's structure and ground state.", "r²SCAN puts the magnetic metals Cr, Fe and Co too low in energy beside many of their compounds, so one that has been made can seem unstable, most of all where that element is among its competing phases.", "r²SCAN can give a metal moments that are too large, or that the real one lacks, and can choose the wrong order."], "structure": {"cell": {"a": 3.01, "c": 8.852}, "sites": [["Cr", "4e", 0, 0, 0.3253], ["Al", "2a", 0, 0, 0]], "relaxed_in": "r²SCAN", "starting_structure": "a calculated one from the Materials Project"}, "values": {"is_altermagnet": false, "largest_spin_moment_within_a_sphere_μB": 2.38}, "measured": ["Measured: ordered moment 0.95 μB (for Cr).", "Measured: ordered moment 1.06 μB (tetragonal MoSi2 type, for Cr, 298 K, powder neutron diffraction)."], "ground_state": {"method": "r²SCAN", "program": "dft", "energy_above_hull_meV_per_atom": 15, "magnetic_order": "antiferromagnetic"}, "notes_on_the_results": {"notes": ["It isn't an altermagnet, since a translation takes one spin's atoms to the other's, which makes the two spins' bands the same at every k-point. None of the orders that were searched is one."]}}